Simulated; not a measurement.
{"formula": "Bi3TaO7", "space_group": "C222_1", "property": "band gap under pressure", "method": {"name": "r²SCAN, from cells of slightly less and more volume with the shape and atoms relaxed, at 0 K", "program": "dft", "known_error": "In our tests of r²SCAN on nine mostly stiff crystals without moments, the gap's dE/d ln V was on average 1.0 eV from the measured one and its dE/dP 7 meV per GPa, though a soft crystal's error per GPa can be many times that."}, "notes": ["The slopes leave out spin–orbit coupling, which can change them.", "The remaining notes are on the crystal's structure and ground state.", "With spin–orbit coupling a gap in r²SCAN is usually too narrow, so it needn't be nearer the real one than the gap without."], "caution": "Some of these results are doubtful; see the notes after them.", "values": {"gap_slope_with_pressure_meV_per_GPa": -9.8, "gap_slope_with_log_volume_eV": 1.18, "least_direct_gap_slope_with_log_volume_eV": -0.07, "hydrostatic_bulk_modulus_GPa": 120}, "structure": {"cell": {"a": 7.876, "b": 10.931, "c": 7.608}, "sites": [["Bi", "4a", 0.0475, 0, 0], ["Bi", "8c", 0.2388, 0.2553, 0.7573], ["Ta", "4a", 0.5052, 0, 0], ["O", "4b", 0, 0.1354, 0.25], ["O", "4b", 0, 0.5527, 0.25], ["O", "4b", 0, 0.863, 0.25], ["O", "8c", 0.161, 0.3701, 0.0518], ["O", "8c", 0.2027, 0.3855, 0.4612]], "relaxed_in": "r²SCAN", "starting_structure": "a calculated one from the Alexandria database"}, "ground_state": {"method": "r²SCAN", "program": "dft", "energy_above_hull_meV_per_atom": 20, "band_gap_eV": 2.76, "band_gap_with_spin_orbit_eV": 2.35, "magnetic_order": "none"}, "notes_on_the_results": {"notes": ["With 2% less and more volume (steps of 0.02 in ln V), and the shape and atoms relaxed, the pressure changes by +2.54 and −2.26 GPa, which is a bulk modulus of 120 GPa. Each 1% of volume changes a by 0.43%, b by 0.36% and c by 0.20%.", "The r²SCAN gap changes by −27 meV when squeezed and by +20 meV when stretched, so dE/d ln V is 1.18 eV and dE/dP is −9.8 meV per GPa.", "The least direct gap changes by −1 meV when squeezed and by −4 meV when stretched, so its dE/d ln V is −0.07 eV and its dE/dP is 0.6 meV per GPa. The two sides differ, so that slope is rough.", "A small strain leads to a lower energy, so the structure may be unstable, and these results are for it with its symmetry kept.", "A slope of under 1 eV in the volume is within the method's error, so even its sign is unsure.", "The remaining notes are on the crystal's structure and ground state.", "The crystal lies 20 meV per atom above another structure of this formula, one built by analogy with a form of Gd₃TaO₇, in space group P-1.", "Without spin–orbit coupling, a wide gap in r²SCAN of an oxide of Bi is typically within about 10% of the measured edge of absorption."]}, "run_times": {"this_property": ["r²SCAN relaxation in a fixed cell, 6 runs (22 atoms, 128 k-points): from 22 s (4 steps) to 52 s (6 steps) on 16 vCPUs (AMD EPYC), summing to 3.8 min.", "r²SCAN single point with band energies, 3 runs (22 atoms, 36 k-points): from 12 s (bands at 36 k-points) to 15 s (bands at 37 k-points) on 16 vCPUs (AMD EPYC), summing to 39 s.", "Together these used 70 vCPU-minutes."]}}